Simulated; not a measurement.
{"formula": "Sc6Cu5In", "space_group": "Cmmm", "property": "relaxed structure and formation energy", "method": {"name": "r²SCAN", "program": "our DFT code", "known_error": "On alloys and other crystals with few anions or none in our tests, it missed measured formation enthalpies by 0.05 eV per atom and volumes by 1.5% on average. Its competing phases and elements may have used any of our builds. Put on one zero, their energies agreed within 0.13 meV per atom in nine of ten, but about one magnetic run in fifty ended in another state."}, "notes": ["A learned potential took the relaxation's first steps, and DFT finished it. No distortion of lower symmetry was looked for, except any that an order of spins or orbitals brings, so the crystal may be unstable against one.", "The hull is built from a list of measured and predicted phases of these elements, in the same method. Most of those were relaxed by a learned potential and then loosely by DFT, which in a few left the potential's cell as it was.", "In our tests the cohesive energies of 22 transition metals missed by 0.4 eV per atom on average, and a compound carries its elements' errors in proportion.", "The states at the Fermi level are averaged over about 0.1 eV.", "A label such as Sc1 counts that element's sites, in the structure's order.", "The formation energy is relative to hcp Sc (ferromagnetic in r²SCAN, unlike the real metal; the moments lower that metal by about 40 meV per Sc atom), fcc Cu and tetragonal In.", "Our list of phases has no other structure of this formula, so none was compared."], "structure": {"cell": {"a": 4.625, "b": 13.939, "c": 6.672}, "sites": [["Sc", "4k", 0, 0, 0.2316], ["Sc", "8n", 0, 0.3269, 0.2424], ["Cu", "2b", 0.5, 0, 0], ["Cu", "4i", 0, 0.1653, 0], ["Cu", "4j", 0, 0.1593, 0.5], ["In", "2c", 0.5, 0, 0.5]], "relaxed_in": "r²SCAN", "before_relaxation": {"source": "a calculated one from the Alexandria database", "space_group": "Cmmm", "cell": {"a": 4.653, "b": 13.959, "c": 6.753}, "sites": [["Sc", "4k", 0, 0, 0.2314], ["Sc", "8n", 0, 0.3275, 0.2416], ["Cu", "2b", 0.5, 0, 0], ["Cu", "4i", 0, 0.1655, 0], ["Cu", "4j", 0, 0.1592, 0.5], ["In", "2c", 0.5, 0, 0.5]]}}, "values": {"formation_energy_eV_per_atom": -0.296, "energy_above_hull_meV_per_atom": 31, "cohesive_energy_eV_per_atom": 4.13, "band_gap_eV": 0.0, "states_at_fermi_level_per_eV_per_atom": 0.6, "unenhanced_sommerfeld_coefficient_mJ_per_K2_per_mol_of_atoms": 1.42, "density_g_per_cm3": 5.42, "volume_Å3_per_atom": 17.92, "magnetic_order": "none", "dimensions_of_bonding": 3, "is_polar": false, "nearest_neighbours_Å": {"Sc–Cu": 2.77, "Sc–In": 2.92}, "neighbours": {"Sc1": "6 Cu (2 at 2.77, 2 at 2.78 and 2 at 2.85 Å), 2 In at 2.92 Å and 6 Sc (1 at 3.09, 4 at 3.34 and 1 at 3.58 Å)", "Sc2": "7 Cu at 2.77 to 2.90 Å, 1 In at 2.96 Å and 6 Sc at 3.15 to 3.44 Å", "Cu1": "8 Sc (4 at 2.78 and 4 at 2.90 Å), 4 Cu at 3.26 Å and 2 In at 3.34 Å", "Cu2": "8 Sc (4 at 2.77 and 4 at 2.82 Å) and 6 Cu (2 at 3.26, 2 at 3.31 and 2 at 3.34 Å)", "Cu3": "8 Sc (2 at 2.85, 4 at 2.89 and 2 at 2.90 Å), 2 In at 3.21 Å and 4 Cu (2 at 3.34 and 2 at 3.43 Å)", "In": "8 Sc (4 at 2.92 and 4 at 2.96 Å) and 6 Cu (4 at 3.21 and 2 at 3.34 Å)"}, "lowest_mixture_of_other_formulas": [{"formula": "ScCu", "space_group": "Pm-3m", "share_of_atoms": 0.667, "formation_energy_eV_per_atom": -0.27, "structure_is_from": "the Materials Project"}, {"formula": "Sc2Cu2In", "space_group": "P4/mbm", "share_of_atoms": 0.208, "formation_energy_eV_per_atom": -0.419, "structure_is_from": "the Materials Project"}, {"formula": "Sc2In", "space_group": "P6_3/mmc", "share_of_atoms": 0.125, "formation_energy_eV_per_atom": -0.477, "structure_is_from": "the Materials Project"}], "energy_above_that_mixture_meV_per_atom": 31}, "repeats": [{"of": "relaxation and ground state", "report": ["VASP relaxed Sc₆Cu₅In again in r²SCAN, from our DFT code's structure but with its own starting spins, with VASP's own PAW files and energies of the elements. Our DFT code's values are in brackets.", "It has space group Cmmm, with a = 4.616 Å (4.625 Å), b = 13.891 Å (13.939 Å), c = 6.707 Å (6.672 Å), and no atom shifted by more than 0.011 Å within the cell.", "Formation energy: −0.294 eV per atom (−0.296).", "Volume: 17.92 Å³ per atom (17.92).", "Gap: 0.00 eV (0.00)."], "run_times": {"this_calculation": ["The learned potential PET-OMat, finite-difference Hessian to precondition DFT's relaxation, 2 runs (12 atoms): 8 to 10 s each on 4 vCPUs (Intel Xeon)."]}}], "notes_on_the_results": {"notes": ["The relaxed crystal is itself among the listed phases, one from Alexandria.", "No lower state came from starting with parallel or opposed spins."]}, "run_times": {"relaxation_and_ground_state": ["The learned potential PET-MAD, first guess at the structure, which DFT may not use (12 atoms): 13 s on 4 vCPUs (Intel Xeon).", "Our DFT code, r²SCAN single point, 9 runs (12 atoms): from 12 s (144 k-points, light settings) to 35 s (144 k-points, spin-polarised, light settings) on 4 vCPUs (AMD EPYC), summing to 3.5 min.", "Our DFT code, r²SCAN single point, 4 runs: from 11 s (12 atoms, 432 k-points) to 20 s (24 atoms, 80 k-points, spin-polarised, light settings) on 16 vCPUs (AMD EPYC), summing to 59 s.", "Our DFT code, r²SCAN relaxation (12 atoms, 200 k-points, 5 steps): 20 s on 16 vCPUs (AMD EPYC).", "Our DFT code, r²SCAN single point with band energies (12 atoms, 192 k-points, bands at 188 k-points): 13 s on 16 vCPUs (AMD EPYC).", "Together these used 39 vCPU-minutes."]}}